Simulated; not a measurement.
{"material": "amorphous TiO₂ on 4H-SiC", "family": "amorphous insulators on GaN and silicon carbide", "design": {"channel": "4H-SiC", "host": "Ti", "guest": null, "share": 0.3, "nitrogen": 0}, "what": "one periodic stack of amorphous TiO₂ and 4H-SiC(0001), with two interfaces", "formula": "Ti32C120H24O76Si120", "method": "Quenched from the melt with the learned potential PET-MAD, and partly relaxed in r²SCAN with the channel's inner planes held. The barriers use this stack's line-up, HSE06 edges for the channel, and dielectric-dependent PBE0 edges for the vibrating glass. The channel is two mirrored halves, whose backs are capped with hydrogen and face each other across a gap.", "check_against_measurements": {"summary": "Barriers for holes were compared with 18 photoemission values from three groups, mostly of simple oxides on GaN. A change of insulator within one group's values was 0.63 eV off, against 1.03 eV for predicting no change, but among the metal oxides alone it was hardly better than predicting no change. Barriers for electrons failed the same check (1.6 eV off, no better than no change), and oxynitrides, the interface's own dipole and the other properties are unchecked.", "properties": {"barrier for holes": {"bar": "missed, with an error in a change of 0.63 eV, where 0.5 was allowed and predicting no change gives 1.03", "least_change_taken_as_resolved": "0.65 eV"}}, "failed": {"barrier for electrons": "an error in a change of 1.63 eV, against a bar of 0.50 and 1.60 for predicting no change"}}, "caveats": ["The hybrid's gaps of these glasses can miss those of real films by about 2 eV either way. Silica's is 9.9 eV against a measured 8.9 (Afanas'ev and Stesmans, 2000), and MgO's barriers on GaN are 2.3 eV for holes and 0.1 for electrons, against a measured 1.2 and 2.8 (Supardan and colleagues, 2019)."], "caution": "Some of these results are doubtful; see the notes after them.", "quench_ps": 13.8, "barriers_ev": {"electrons": -0.419, "holes": 1.943}, "r2scan_gap_at_one_k_point_ev": 1.833, "largest_force_left_ev_angstrom": 0.086, "structure_from_learned_potential": {"lattice_angstrom": [[9.228, 5.328, 0.0], [-9.228, 5.328, 0.0], [0.0, 0.0, 42.785]], "sites_fractional": [["Si", 0.9991, 0.5025, 0.6392], ["Si", 0.1697, 0.8378, 0.6414], ["Si", 0.0027, 0.002, 0.6409], ["Si", 0.165, 0.3336, 0.6404], ["Si", 0.3331, 0.6725, 0.6414], ["Si", 0.3334, 0.1709, 0.6402], ["Si", 0.4999, 0.501, 0.6391], ["Si", 0.6617, 0.83, 0.6409], ["Si", 0.5082, 0.0071, 0.6436], ["Si", 0.6678, 0.3387, 0.6407], ["Si", 0.8325, 0.6681, 0.6396], ["Si", 0.8326, 0.168, 0.6411], ["C", 0.1668, 0.6701, 0.6262], ["C", 0.3381, 0.004, 0.6273], ["C", 0.1662, 0.169, 0.6251], ["C", 0.3321, 0.5031, 0.6265], ["C", 0.4995, 0.8378, 0.6262], ["C", 0.5002, 0.3349, 0.6251], ["C", 0.6659, 0.6675, 0.6249], ["C", 0.8324, 0.9997, 0.6275], ["C", 0.6688, 0.1711, 0.6265], ["C", 0.834, 0.5025, 0.625], ["C", 0.0018, 0.8351, 0.6262], ["C", 0.9993, 0.3338, 0.6258], ["Si", 0.1669, 0.6677, 0.5819], ["Si", 0.3346, 0.0006, 0.5825], ["Si", 0.1665, 0.1671, 0.5815], ["Si", 0.333, 0.5007, 0.582], ["Si", 0.4997, 0.8344, 0.5822], ["Si", 0.5, 0.3334, 0.5815], ["Si", 0.6664, 0.6668, 0.5814], ["Si", 0.833, 0.9999, 0.5824], ["Si", 0.6666, 0.1671, 0.5822], ["Si", 0.8332, 0.5002, 0.5814], ["Si", 0.0006, 0.8337, 0.582], ["Si", 0.9996, 0.333, 0.5817], ["C", 0.1667, 0.5, 0.5671], ["C", 0.3333, 0.8333, 0.5671], ["C", 0.1667, 1.0, 0.5671], ["C", 0.3333, 0.3333, 0.5671], ["C", 0.5, 0.6667, 0.5671], ["C", 0.5, 0.1667, 0.5671], ["C", 0.6667, 0.5, 0.5671], ["C", 0.8333, 0.8333, 0.5671], ["C", 0.6667, 1.0, 0.5671], ["C", 0.8333, 0.3333, 0.5671], ["C", 0.0, 0.6667, 0.5671], ["C", 0.0, 0.1667, 0.5671], ["Si", 0.1667, 0.5, 0.5228], ["Si", 0.3333, 0.8333, 0.5228], ["Si", 0.1667, 1.0, 0.5228], ["Si", 0.3333, 0.3333, 0.5228], ["Si", 0.5, 0.6667, 0.5228], ["Si", 0.5, 0.1667, 0.5228], ["Si", 0.6667, 0.5, 0.5228], ["Si", 0.8333, 0.8333, 0.5228], ["Si", 0.6667, 1.0, 0.5228], ["Si", 0.8333, 0.3333, 0.5228], ["Si", 0.0, 0.6667, 0.5228], ["Si", 0.0, 0.1667, 0.5228], ["C", 0.1667, 0.6667, 0.5081], ["C", 0.3333, 0.0, 0.5081], ["C", 0.1667, 0.1667, 0.5081], ["C", 0.3333, 0.5, 0.5081], ["C", 0.5, 0.8333, 0.5081], ["C", 0.5, 0.3333, 0.5081], ["C", 0.6667, 0.6667, 0.5081], ["C", 0.8333, 0.0, 0.5081], ["C", 0.6667, 0.1667, 0.5081], ["C", 0.8333, 0.5, 0.5081], ["C", 0.0, 0.8333, 0.5081], ["C", 0.0, 0.3333, 0.5081], ["Si", 0.1667, 0.6667, 0.464], ["Si", 0.3333, 0.0, 0.464], ["Si", 0.1667, 0.1667, 0.464], ["Si", 0.3333, 0.5, 0.464], ["Si", 0.5, 0.8333, 0.464], ["Si", 0.5, 0.3333, 0.464], ["Si", 0.6667, 0.6667, 0.464], ["Si", 0.8333, 0.0, 0.464], ["Si", 0.6667, 0.1667, 0.464], ["Si", 0.8333, 0.5, 0.464], ["Si", 0.0, 0.8333, 0.464], ["Si", 0.0, 0.3333, 0.464], ["C", 1.0, 0.5, 0.4494], ["C", 0.1667, 0.8333, 0.4494], ["C", 0.0, 0.0, 0.4494], ["C", 0.1667, 0.3333, 0.4494], ["C", 0.3333, 0.6667, 0.4494], ["C", 0.3333, 0.1667, 0.4494], ["C", 0.5, 0.5, 0.4494], ["C", 0.6667, 0.8333, 0.4494], ["C", 0.5, 1.0, 0.4494], ["C", 0.6667, 0.3333, 0.4494], ["C", 0.8333, 0.6667, 0.4494], ["C", 0.8333, 0.1667, 0.4494], ["Si", 1.0, 0.5, 0.4051], ["Si", 0.1667, 0.8333, 0.4051], ["Si", 0.0, 0.0, 0.4051], ["Si", 0.1667, 0.3333, 0.4051], ["Si", 0.3333, 0.6667, 0.4051], ["Si", 0.3333, 0.1667, 0.4051], ["Si", 0.5, 0.5, 0.4051], ["Si", 0.6667, 0.8333, 0.4051], ["Si", 0.5, 1.0, 0.4051], ["Si", 0.6667, 0.3333, 0.4051], ["Si", 0.8333, 0.6667, 0.4051], ["Si", 0.8333, 0.1667, 0.4051], ["C", 0.1667, 0.6667, 0.3904], ["C", 0.3333, 0.0, 0.3904], ["C", 0.1667, 0.1667, 0.3904], ["C", 0.3333, 0.5, 0.3904], ["C", 0.5, 0.8333, 0.3904], ["C", 0.5, 0.3333, 0.3904], ["C", 0.6667, 0.6667, 0.3904], ["C", 0.8333, 0.0, 0.3904], ["C", 0.6667, 0.1667, 0.3904], ["C", 0.8333, 0.5, 0.3904], ["C", 0.0, 0.8333, 0.3904], ["C", 0.0, 0.3333, 0.3904], ["H", 0.1667, 0.6667, 0.3654], ["H", 0.3333, 0.0, 0.3654], ["H", 0.1667, 0.1667, 0.3654], ["H", 0.3333, 0.5, 0.3654], ["H", 0.5, 0.8333, 0.3654], ["H", 0.5, 0.3333, 0.3654], ["H", 0.6667, 0.6667, 0.3654], ["H", 0.8333, 0.0, 0.3654], ["H", 0.6667, 0.1667, 0.3654], ["H", 0.8333, 0.5, 0.3654], ["H", 0.0, 0.8333, 0.3654], ["H", 0.0, 0.3333, 0.3654], ["Si", 0.991, 0.4934, 0.9987], ["Si", 0.1641, 0.8324, 0.9985], ["Si", 0.0012, 0.0079, 0.9982], ["Si", 0.1652, 0.3361, 0.9996], ["Si", 0.3282, 0.6631, 0.9999], ["Si", 0.3321, 0.1685, 0.0005], ["Si", 0.4986, 0.5006, 0.0007], ["Si", 0.6599, 0.8322, 0.9994], ["Si", 0.4941, 0.0002, 0.0012], ["Si", 0.6626, 0.3321, 0.9999], ["Si", 0.8265, 0.6691, 0.9993], ["Si", 0.8248, 0.1627, 0.0004], ["C", 0.1601, 0.6629, 0.0133], ["C", 0.3277, 0.9991, 0.0149], ["C", 0.1664, 0.1702, 0.0145], ["C", 0.3312, 0.4994, 0.015], ["C", 0.4948, 0.8324, 0.0144], ["C", 0.499, 0.3343, 0.015], ["C", 0.6625, 0.6686, 0.0154], ["C", 0.8294, 0.9978, 0.0136], ["C", 0.6619, 0.1665, 0.0157], ["C", 0.8291, 0.5013, 0.0136], ["C", 0.998, 0.8361, 0.0125], ["C", 0.9955, 0.3303, 0.0143], ["Si", 0.1652, 0.6658, 0.0582], ["Si", 0.332, 0.9996, 0.0589], ["Si", 0.1666, 0.1673, 0.0586], ["Si", 0.3329, 0.4997, 0.0589], ["Si", 0.4993, 0.8329, 0.0587], ["Si", 0.5001, 0.3335, 0.059], ["Si", 0.666, 0.6673, 0.059], ["Si", 0.8327, 0.9993, 0.0583], ["Si", 0.666, 0.1669, 0.0592], ["Si", 0.8327, 0.5003, 0.0583], ["Si", 0.9998, 0.8341, 0.0578], ["Si", 0.9994, 0.3329, 0.0586], ["C", 0.1667, 0.5, 0.0734], ["C", 0.3333, 0.8333, 0.0734], ["C", 0.1667, 1.0, 0.0734], ["C", 0.3333, 0.3333, 0.0734], ["C", 0.5, 0.6667, 0.0734], ["C", 0.5, 0.1667, 0.0734], ["C", 0.6667, 0.5, 0.0734], ["C", 0.8333, 0.8333, 0.0734], ["C", 0.6667, 1.0, 0.0734], ["C", 0.8333, 0.3333, 0.0734], ["C", 0.0, 0.6667, 0.0734], ["C", 0.0, 0.1667, 0.0734], ["Si", 0.1667, 0.5, 0.1177], ["Si", 0.3333, 0.8333, 0.1177], ["Si", 0.1667, 1.0, 0.1177], ["Si", 0.3333, 0.3333, 0.1177], ["Si", 0.5, 0.6667, 0.1177], ["Si", 0.5, 0.1667, 0.1177], ["Si", 0.6667, 0.5, 0.1177], ["Si", 0.8333, 0.8333, 0.1177], ["Si", 0.6667, 1.0, 0.1177], ["Si", 0.8333, 0.3333, 0.1177], ["Si", 0.0, 0.6667, 0.1177], ["Si", 0.0, 0.1667, 0.1177], ["C", 0.1667, 0.6667, 0.1324], ["C", 0.3333, 0.0, 0.1324], ["C", 0.1667, 0.1667, 0.1324], ["C", 0.3333, 0.5, 0.1324], ["C", 0.5, 0.8333, 0.1324], ["C", 0.5, 0.3333, 0.1324], ["C", 0.6667, 0.6667, 0.1324], ["C", 0.8333, 0.0, 0.1324], ["C", 0.6667, 0.1667, 0.1324], ["C", 0.8333, 0.5, 0.1324], ["C", 0.0, 0.8333, 0.1324], ["C", 0.0, 0.3333, 0.1324], ["Si", 0.1667, 0.6667, 0.1766], ["Si", 0.3333, 0.0, 0.1766], ["Si", 0.1667, 0.1667, 0.1766], ["Si", 0.3333, 0.5, 0.1766], ["Si", 0.5, 0.8333, 0.1766], ["Si", 0.5, 0.3333, 0.1766], ["Si", 0.6667, 0.6667, 0.1766], ["Si", 0.8333, 0.0, 0.1766], ["Si", 0.6667, 0.1667, 0.1766], ["Si", 0.8333, 0.5, 0.1766], ["Si", 0.0, 0.8333, 0.1766], ["Si", 0.0, 0.3333, 0.1766], ["C", 1.0, 0.5, 0.1911], ["C", 0.1667, 0.8333, 0.1911], ["C", 0.0, 0.0, 0.1911], ["C", 0.1667, 0.3333, 0.1911], ["C", 0.3333, 0.6667, 0.1911], ["C", 0.3333, 0.1667, 0.1911], ["C", 0.5, 0.5, 0.1911], ["C", 0.6667, 0.8333, 0.1911], ["C", 0.5, 1.0, 0.1911], ["C", 0.6667, 0.3333, 0.1911], ["C", 0.8333, 0.6667, 0.1911], ["C", 0.8333, 0.1667, 0.1911], ["Si", 1.0, 0.5, 0.2354], ["Si", 0.1667, 0.8333, 0.2354], ["Si", 0.0, 0.0, 0.2354], ["Si", 0.1667, 0.3333, 0.2354], ["Si", 0.3333, 0.6667, 0.2354], ["Si", 0.3333, 0.1667, 0.2354], ["Si", 0.5, 0.5, 0.2354], ["Si", 0.6667, 0.8333, 0.2354], ["Si", 0.5, 1.0, 0.2354], ["Si", 0.6667, 0.3333, 0.2354], ["Si", 0.8333, 0.6667, 0.2354], ["Si", 0.8333, 0.1667, 0.2354], ["C", 0.1667, 0.6667, 0.2501], ["C", 0.3333, 0.0, 0.2501], ["C", 0.1667, 0.1667, 0.2501], ["C", 0.3333, 0.5, 0.2501], ["C", 0.5, 0.8333, 0.2501], ["C", 0.5, 0.3333, 0.2501], ["C", 0.6667, 0.6667, 0.2501], ["C", 0.8333, 0.0, 0.2501], ["C", 0.6667, 0.1667, 0.2501], ["C", 0.8333, 0.5, 0.2501], ["C", 0.0, 0.8333, 0.2501], ["C", 0.0, 0.3333, 0.2501], ["H", 0.1667, 0.6667, 0.2751], ["H", 0.3333, 0.0, 0.2751], ["H", 0.1667, 0.1667, 0.2751], ["H", 0.3333, 0.5, 0.2751], ["H", 0.5, 0.8333, 0.2751], ["H", 0.5, 0.3333, 0.2751], ["H", 0.6667, 0.6667, 0.2751], ["H", 0.8333, 0.0, 0.2751], ["H", 0.6667, 0.1667, 0.2751], ["H", 0.8333, 0.5, 0.2751], ["H", 0.0, 0.8333, 0.2751], ["H", 0.0, 0.3333, 0.2751], ["Ti", 0.9255, 0.243, 0.8183], ["O", 0.8178, 0.6545, 0.6774], ["O", 0.3632, 0.5058, 0.7248], ["O", 0.1832, 0.8496, 0.68], ["O", 0.1898, 0.7108, 0.842], ["Ti", 0.4183, 0.1755, 0.7485], ["O", 0.4832, 0.2998, 0.9013], ["O", 0.9591, 0.4585, 0.9608], ["O", 0.4631, 0.593, 0.9095], ["Ti", 0.3345, 0.3444, 0.7074], ["O", 0.9743, 0.0161, 0.7866], ["O", 0.9652, 0.5417, 0.7781], ["O", 0.1655, 0.7127, 0.743], ["O", 0.2431, 0.3403, 0.9052], ["Ti", 0.1306, 0.5271, 0.7704], ["O", 0.8455, 0.2947, 0.7308], ["O", 0.5002, 0.3571, 0.7286], ["O", 0.3933, 0.1954, 0.7897], ["O", 0.6603, 0.4356, 0.7879], ["O", 0.7477, 0.0379, 0.8012], ["O", 0.4561, 0.8089, 0.7299], ["O", 0.4977, 0.4955, 0.6775], ["O", 0.6705, 0.3568, 0.6785], ["Ti", 0.4962, 0.688, 0.7078], ["O", 0.8314, 0.7356, 0.7772], ["O", 0.801, 0.1538, 0.9626], ["O", 0.7499, 0.1453, 0.8555], ["O", 1.0, 0.4964, 0.6776], ["Ti", 0.1533, 0.0017, 0.7068], ["Ti", 0.7762, 0.3423, 0.8579], ["Ti", 0.7813, 0.9286, 0.774], ["Ti", 0.4834, 0.1933, 0.9336], ["O", 0.3481, 0.1807, 0.9625], ["Ti", 0.0282, 0.9865, 0.825], ["O", 0.8281, 0.3947, 0.8985], ["Ti", 0.3991, 0.4505, 0.8754], ["O", 0.6443, 0.8241, 0.96], ["O", 0.5827, 0.2797, 0.8456], ["Ti", 0.3889, 0.1446, 0.8688], ["O", 0.3248, 0.9956, 0.7276], ["Ti", 0.6485, 0.6635, 0.9385], ["O", 0.5372, 0.0218, 0.6818], ["Ti", 0.0017, 0.3583, 0.7014], ["O", 0.0834, 0.7442, 0.8954], ["O", 0.3033, 0.6355, 0.7904], ["Ti", 0.0012, 0.7383, 0.7645], ["O", 0.1567, 0.3306, 0.6794], ["Ti", 0.2803, 0.5177, 0.9292], ["O", 0.6401, 0.6517, 0.7268], ["Ti", 0.8701, 0.0824, 0.8826], ["Ti", 0.0687, 0.5913, 0.8712], ["O", 0.8751, 0.8358, 0.8424], ["O", 0.5984, 0.1807, 0.7464], ["O", 0.0164, 0.051, 0.8976], ["O", 0.4618, 0.4894, 0.7929], ["Ti", 0.2685, 0.8919, 0.8243], ["Ti", 0.5783, 0.9918, 0.8283], ["O", 0.6596, 0.3196, 0.9608], ["Ti", 0.7749, 0.369, 0.7669], ["O", 0.0285, 0.863, 0.7324], ["O", 0.3323, 0.5265, 0.8484], ["Ti", 0.5845, 0.9583, 0.929], ["Ti", 0.8226, 0.3091, 0.9364], ["O", 0.7811, 0.2898, 0.8034], ["O", 0.3214, 0.1794, 0.6779], ["O", 0.586, 0.5455, 0.8483], ["O", 0.7111, 0.9417, 0.901], ["O", 0.2319, 0.1747, 0.7322], ["O", 0.0181, 0.0453, 0.9609], ["Ti", 0.7725, 0.6575, 0.8619], ["O", 0.539, 0.8166, 0.8374], ["O", 0.3195, 0.0372, 0.9087], ["O", 0.1707, 0.5571, 0.9031], ["O", 0.7465, 0.0028, 0.7371], ["O", 0.3197, 0.6464, 0.9619], ["O", 0.4281, 0.9439, 0.7999], ["O", 0.5081, 0.5089, 0.9624], ["O", 0.1091, 0.8555, 0.797], ["O", 0.9771, 0.3962, 0.8479], ["Ti", 0.6457, 0.5948, 0.7675], ["O", 0.0224, 0.0028, 0.6787], ["Ti", 0.2999, 0.8152, 0.7143], ["O", 0.6358, 0.8069, 0.6782], ["O", 0.1205, 0.452, 0.7321], ["Ti", 0.0835, 0.182, 0.9282], ["O", 0.8004, 0.6728, 0.9617], ["O", 0.1713, 0.8301, 0.9603], ["O", 0.9844, 0.1265, 0.842], ["O", 0.2071, 0.0158, 0.8448], ["Ti", 0.4427, 0.6414, 0.8139], ["Ti", 0.4932, 0.3539, 0.8153], ["O", 0.8376, 0.1777, 0.6799], ["O", 0.1697, 0.3488, 0.9609], ["O", 0.0584, 0.3465, 0.7901], ["Ti", 0.6884, 0.1111, 0.7161], ["O", 0.3343, 0.685, 0.6798], ["O", 0.411, 0.8431, 0.9125], ["O", 0.9417, 0.2284, 0.9127], ["O", 0.7891, 0.5272, 0.7374], ["O", 0.432, 0.0049, 0.855], ["O", 0.612, 0.7499, 0.7834], ["Ti", 0.238, 0.8426, 0.9204], ["O", 0.4885, 0.0026, 0.9633], ["Ti", 0.6859, 0.5122, 0.7031], ["O", 0.3513, 0.2855, 0.8483], ["O", 0.7416, 0.6682, 0.9023], ["O", 0.6242, 0.1419, 0.9161], ["O", 0.8663, 0.5565, 0.8527]]}, "structure_after_r2scan": {"lattice_angstrom": [[9.228, 5.328, 0.0], [-9.228, 5.328, 0.0], [0.0, 0.0, 42.785]], "sites_fractional": [["Si", 0.001, 0.5007, 0.6395], ["Si", 0.1714, 0.8358, 0.6413], ["Si", 0.004, 0.9994, 0.6411], ["Si", 0.1673, 0.3312, 0.64], ["Si", 0.3354, 0.6702, 0.6414], ["Si", 0.3344, 0.1685, 0.6403], ["Si", 0.502, 0.4993, 0.6393], ["Si", 0.6642, 0.8282, 0.6409], ["Si", 0.508, 0.0037, 0.6432], ["Si", 0.6687, 0.3354, 0.6403], ["Si", 0.8337, 0.6651, 0.6398], ["Si", 0.8337, 0.1654, 0.6405], ["C", 0.1686, 0.6681, 0.6265], ["C", 0.3387, 0.0022, 0.6272], ["C", 0.1672, 0.1664, 0.6252], ["C", 0.3342, 0.5013, 0.6267], ["C", 0.5013, 0.8354, 0.6263], ["C", 0.5012, 0.333, 0.6253], ["C", 0.6677, 0.6657, 0.6251], ["C", 0.8341, 0.9978, 0.6275], ["C", 0.6693, 0.1682, 0.6265], ["C", 0.8354, 0.5, 0.6252], ["C", 0.0026, 0.8326, 0.6265], ["C", 0.0009, 0.3324, 0.6259], ["Si", 0.1672, 0.6673, 0.582], ["Si", 0.3348, 0.0004, 0.5824], ["Si", 0.1665, 0.1665, 0.5815], ["Si", 0.3334, 0.5004, 0.582], ["Si", 0.4999, 0.8339, 0.5822], ["Si", 0.5001, 0.333, 0.5815], ["Si", 0.6667, 0.6664, 0.5814], ["Si", 0.8334, 0.9993, 0.5823], ["Si", 0.6666, 0.1666, 0.582], ["Si", 0.8336, 0.4999, 0.5815], ["Si", 0.0006, 0.8331, 0.582], ["Si", 0.9999, 0.3327, 0.5816], ["C", 0.1667, 0.5, 0.5671], ["C", 0.3333, 0.8333, 0.5671], ["C", 0.1667, 1.0, 0.5671], ["C", 0.3333, 0.3333, 0.5671], ["C", 0.5, 0.6667, 0.5671], ["C", 0.5, 0.1667, 0.5671], ["C", 0.6667, 0.5, 0.5671], ["C", 0.8333, 0.8333, 0.5671], ["C", 0.6667, 1.0, 0.5671], ["C", 0.8333, 0.3333, 0.5671], ["C", 0.0, 0.6667, 0.5671], ["C", 0.0, 0.1667, 0.5671], ["Si", 0.1667, 0.5, 0.5228], ["Si", 0.3333, 0.8333, 0.5228], ["Si", 0.1667, 1.0, 0.5228], ["Si", 0.3333, 0.3333, 0.5228], ["Si", 0.5, 0.6667, 0.5228], ["Si", 0.5, 0.1667, 0.5228], ["Si", 0.6667, 0.5, 0.5228], ["Si", 0.8333, 0.8333, 0.5228], ["Si", 0.6667, 1.0, 0.5228], ["Si", 0.8333, 0.3333, 0.5228], ["Si", 0.0, 0.6667, 0.5228], ["Si", 0.0, 0.1667, 0.5228], ["C", 0.1667, 0.6667, 0.5081], ["C", 0.3333, 0.0, 0.5081], ["C", 0.1667, 0.1667, 0.5081], ["C", 0.3333, 0.5, 0.5081], ["C", 0.5, 0.8333, 0.5081], ["C", 0.5, 0.3333, 0.5081], ["C", 0.6667, 0.6667, 0.5081], ["C", 0.8333, 0.0, 0.5081], ["C", 0.6667, 0.1667, 0.5081], ["C", 0.8333, 0.5, 0.5081], ["C", 0.0, 0.8333, 0.5081], ["C", 0.0, 0.3333, 0.5081], ["Si", 0.1667, 0.6667, 0.464], ["Si", 0.3333, 0.0, 0.464], ["Si", 0.1667, 0.1667, 0.464], ["Si", 0.3333, 0.5, 0.464], ["Si", 0.5, 0.8333, 0.464], ["Si", 0.5, 0.3333, 0.464], ["Si", 0.6667, 0.6667, 0.464], ["Si", 0.8333, 0.0, 0.464], ["Si", 0.6667, 0.1667, 0.464], ["Si", 0.8333, 0.5, 0.464], ["Si", 0.0, 0.8333, 0.464], ["Si", 0.0, 0.3333, 0.464], ["C", 1.0, 0.5, 0.4494], ["C", 0.1667, 0.8333, 0.4494], ["C", 0.0, 0.0, 0.4494], ["C", 0.1667, 0.3333, 0.4494], ["C", 0.3333, 0.6667, 0.4494], ["C", 0.3333, 0.1667, 0.4494], ["C", 0.5, 0.5, 0.4494], ["C", 0.6667, 0.8333, 0.4494], ["C", 0.5, 1.0, 0.4494], ["C", 0.6667, 0.3333, 0.4494], ["C", 0.8333, 0.6667, 0.4494], ["C", 0.8333, 0.1667, 0.4494], ["Si", 1.0, 0.5, 0.4051], ["Si", 0.1667, 0.8333, 0.4051], ["Si", 0.0, 0.0, 0.4051], ["Si", 0.1667, 0.3333, 0.4051], ["Si", 0.3333, 0.6667, 0.4051], ["Si", 0.3333, 0.1667, 0.4051], ["Si", 0.5, 0.5, 0.4051], ["Si", 0.6667, 0.8333, 0.4051], ["Si", 0.5, 1.0, 0.4051], ["Si", 0.6667, 0.3333, 0.4051], ["Si", 0.8333, 0.6667, 0.4051], ["Si", 0.8333, 0.1667, 0.4051], ["C", 0.1667, 0.6667, 0.3904], ["C", 0.3333, 0.0, 0.3904], ["C", 0.1667, 0.1667, 0.3904], ["C", 0.3333, 0.5, 0.3904], ["C", 0.5, 0.8333, 0.3904], ["C", 0.5, 0.3333, 0.3904], ["C", 0.6667, 0.6667, 0.3904], ["C", 0.8333, 0.0, 0.3904], ["C", 0.6667, 0.1667, 0.3904], ["C", 0.8333, 0.5, 0.3904], ["C", 0.0, 0.8333, 0.3904], ["C", 0.0, 0.3333, 0.3904], ["H", 0.1667, 0.6667, 0.3654], ["H", 0.3333, 0.0, 0.3654], ["H", 0.1667, 0.1667, 0.3654], ["H", 0.3333, 0.5, 0.3654], ["H", 0.5, 0.8333, 0.3654], ["H", 0.5, 0.3333, 0.3654], ["H", 0.6667, 0.6667, 0.3654], ["H", 0.8333, 0.0, 0.3654], ["H", 0.6667, 0.1667, 0.3654], ["H", 0.8333, 0.5, 0.3654], ["H", 0.0, 0.8333, 0.3654], ["H", 0.0, 0.3333, 0.3654], ["Si", 0.993, 0.4927, 0.9989], ["Si", 0.1657, 0.8317, 0.999], ["Si", 0.0029, 0.0066, 0.9987], ["Si", 0.1675, 0.3352, 0.9999], ["Si", 0.3291, 0.6624, 0.9996], ["Si", 0.3341, 0.1679, 0.0004], ["Si", 0.4997, 0.5016, 0.0005], ["Si", 0.6629, 0.8317, 1.0], ["Si", 0.4953, 0.9998, 0.0009], ["Si", 0.6653, 0.3316, 0.0001], ["Si", 0.828, 0.6672, 0.0], ["Si", 0.8265, 0.1611, 0.0006], ["C", 0.1616, 0.6623, 0.0134], ["C", 0.3295, 0.9989, 0.0149], ["C", 0.1684, 0.1694, 0.0146], ["C", 0.3325, 0.4995, 0.0151], ["C", 0.4964, 0.8321, 0.014], ["C", 0.5008, 0.3347, 0.0144], ["C", 0.664, 0.6677, 0.0156], ["C", 0.8315, 0.9973, 0.014], ["C", 0.6635, 0.1657, 0.0155], ["C", 0.8311, 0.5003, 0.0138], ["C", 0.9991, 0.8349, 0.0127], ["C", 0.9971, 0.3293, 0.0142], ["Si", 0.1653, 0.6654, 0.0582], ["Si", 0.3324, 0.9997, 0.0588], ["Si", 0.1671, 0.1672, 0.0587], ["Si", 0.3332, 0.4998, 0.0589], ["Si", 0.4993, 0.8328, 0.0586], ["Si", 0.5004, 0.3337, 0.0587], ["Si", 0.666, 0.667, 0.0591], ["Si", 0.8331, 0.9992, 0.0585], ["Si", 0.666, 0.1666, 0.0591], ["Si", 0.8329, 0.5, 0.0585], ["Si", 1.0, 0.8339, 0.058], ["Si", 0.9996, 0.3326, 0.0585], ["C", 0.1667, 0.5, 0.0734], ["C", 0.3333, 0.8333, 0.0734], ["C", 0.1667, 1.0, 0.0734], ["C", 0.3333, 0.3333, 0.0734], ["C", 0.5, 0.6667, 0.0734], ["C", 0.5, 0.1667, 0.0734], ["C", 0.6667, 0.5, 0.0734], ["C", 0.8333, 0.8333, 0.0734], ["C", 0.6667, 1.0, 0.0734], ["C", 0.8333, 0.3333, 0.0734], ["C", 0.0, 0.6667, 0.0734], ["C", 0.0, 0.1667, 0.0734], ["Si", 0.1667, 0.5, 0.1177], ["Si", 0.3333, 0.8333, 0.1177], ["Si", 0.1667, 1.0, 0.1177], ["Si", 0.3333, 0.3333, 0.1177], ["Si", 0.5, 0.6667, 0.1177], ["Si", 0.5, 0.1667, 0.1177], ["Si", 0.6667, 0.5, 0.1177], ["Si", 0.8333, 0.8333, 0.1177], ["Si", 0.6667, 1.0, 0.1177], ["Si", 0.8333, 0.3333, 0.1177], ["Si", 0.0, 0.6667, 0.1177], ["Si", 0.0, 0.1667, 0.1177], ["C", 0.1667, 0.6667, 0.1324], ["C", 0.3333, 0.0, 0.1324], ["C", 0.1667, 0.1667, 0.1324], ["C", 0.3333, 0.5, 0.1324], ["C", 0.5, 0.8333, 0.1324], ["C", 0.5, 0.3333, 0.1324], ["C", 0.6667, 0.6667, 0.1324], ["C", 0.8333, 0.0, 0.1324], ["C", 0.6667, 0.1667, 0.1324], ["C", 0.8333, 0.5, 0.1324], ["C", 0.0, 0.8333, 0.1324], ["C", 0.0, 0.3333, 0.1324], ["Si", 0.1667, 0.6667, 0.1766], ["Si", 0.3333, 0.0, 0.1766], ["Si", 0.1667, 0.1667, 0.1766], ["Si", 0.3333, 0.5, 0.1766], ["Si", 0.5, 0.8333, 0.1766], ["Si", 0.5, 0.3333, 0.1766], ["Si", 0.6667, 0.6667, 0.1766], ["Si", 0.8333, 0.0, 0.1766], ["Si", 0.6667, 0.1667, 0.1766], ["Si", 0.8333, 0.5, 0.1766], ["Si", 0.0, 0.8333, 0.1766], ["Si", 0.0, 0.3333, 0.1766], ["C", 1.0, 0.5, 0.1911], ["C", 0.1667, 0.8333, 0.1911], ["C", 0.0, 0.0, 0.1911], ["C", 0.1667, 0.3333, 0.1911], ["C", 0.3333, 0.6667, 0.1911], ["C", 0.3333, 0.1667, 0.1911], ["C", 0.5, 0.5, 0.1911], ["C", 0.6667, 0.8333, 0.1911], ["C", 0.5, 1.0, 0.1911], ["C", 0.6667, 0.3333, 0.1911], ["C", 0.8333, 0.6667, 0.1911], ["C", 0.8333, 0.1667, 0.1911], ["Si", 1.0, 0.5, 0.2354], ["Si", 0.1667, 0.8333, 0.2354], ["Si", 0.0, 0.0, 0.2354], ["Si", 0.1667, 0.3333, 0.2354], ["Si", 0.3333, 0.6667, 0.2354], ["Si", 0.3333, 0.1667, 0.2354], ["Si", 0.5, 0.5, 0.2354], ["Si", 0.6667, 0.8333, 0.2354], ["Si", 0.5, 1.0, 0.2354], ["Si", 0.6667, 0.3333, 0.2354], ["Si", 0.8333, 0.6667, 0.2354], ["Si", 0.8333, 0.1667, 0.2354], ["C", 0.1667, 0.6667, 0.2501], ["C", 0.3333, 0.0, 0.2501], ["C", 0.1667, 0.1667, 0.2501], ["C", 0.3333, 0.5, 0.2501], ["C", 0.5, 0.8333, 0.2501], ["C", 0.5, 0.3333, 0.2501], ["C", 0.6667, 0.6667, 0.2501], ["C", 0.8333, 0.0, 0.2501], ["C", 0.6667, 0.1667, 0.2501], ["C", 0.8333, 0.5, 0.2501], ["C", 0.0, 0.8333, 0.2501], ["C", 0.0, 0.3333, 0.2501], ["H", 0.1667, 0.6667, 0.2751], ["H", 0.3333, 0.0, 0.2751], ["H", 0.1667, 0.1667, 0.2751], ["H", 0.3333, 0.5, 0.2751], ["H", 0.5, 0.8333, 0.2751], ["H", 0.5, 0.3333, 0.2751], ["H", 0.6667, 0.6667, 0.2751], ["H", 0.8333, 0.0, 0.2751], ["H", 0.6667, 0.1667, 0.2751], ["H", 0.8333, 0.5, 0.2751], ["H", 0.0, 0.8333, 0.2751], ["H", 0.0, 0.3333, 0.2751], ["Ti", 0.9513, 0.2455, 0.8188], ["O", 0.8187, 0.6474, 0.6777], ["O", 0.3698, 0.5022, 0.7254], ["O", 0.188, 0.8483, 0.68], ["O", 0.2119, 0.7023, 0.8422], ["Ti", 0.4263, 0.1691, 0.7482], ["O", 0.4979, 0.2907, 0.9014], ["O", 0.9636, 0.4562, 0.961], ["O", 0.4858, 0.5907, 0.9086], ["Ti", 0.3332, 0.336, 0.7079], ["O", 0.9752, 0.9913, 0.7862], ["O", 0.9856, 0.5324, 0.7751], ["O", 0.1858, 0.7071, 0.7418], ["O", 0.2675, 0.3356, 0.907], ["Ti", 0.1538, 0.5218, 0.7683], ["O", 0.8488, 0.2864, 0.7301], ["O", 0.5004, 0.3471, 0.7279], ["O", 0.396, 0.1852, 0.7897], ["O", 0.6682, 0.4132, 0.7878], ["O", 0.7641, 0.0433, 0.8017], ["O", 0.4712, 0.8079, 0.7294], ["O", 0.5028, 0.4949, 0.678], ["O", 0.6701, 0.3481, 0.6784], ["Ti", 0.5089, 0.6822, 0.708], ["O", 0.8552, 0.6965, 0.7813], ["O", 0.8018, 0.1465, 0.9626], ["O", 0.7684, 0.142, 0.8566], ["O", 0.0037, 0.4934, 0.6781], ["Ti", 0.1561, 0.9949, 0.7063], ["Ti", 0.793, 0.3363, 0.8567], ["Ti", 0.7897, 0.9343, 0.7737], ["Ti", 0.4915, 0.1847, 0.9349], ["O", 0.3518, 0.1787, 0.9621], ["Ti", 0.043, 0.9769, 0.8248], ["O", 0.8431, 0.386, 0.8981], ["Ti", 0.421, 0.4438, 0.8756], ["O", 0.6529, 0.8247, 0.9604], ["O", 0.5975, 0.2663, 0.8449], ["Ti", 0.4027, 0.1339, 0.8697], ["O", 0.3312, 0.9912, 0.7275], ["Ti", 0.661, 0.6677, 0.9378], ["O", 0.532, 0.0121, 0.682], ["Ti", 0.0037, 0.3498, 0.6998], ["O", 0.112, 0.7328, 0.8974], ["O", 0.3274, 0.6325, 0.7891], ["Ti", 0.031, 0.7372, 0.7644], ["O", 0.1606, 0.3266, 0.679], ["Ti", 0.305, 0.5129, 0.9306], ["O", 0.6496, 0.6451, 0.7284], ["Ti", 0.8901, 0.0793, 0.8834], ["Ti", 0.0937, 0.5813, 0.872], ["O", 0.8966, 0.8275, 0.8435], ["O", 0.6038, 0.171, 0.7467], ["O", 0.0359, 0.0492, 0.8979], ["O", 0.4899, 0.4896, 0.7945], ["Ti", 0.2874, 0.8842, 0.8252], ["Ti", 0.5961, 0.9883, 0.8299], ["O", 0.6656, 0.318, 0.9608], ["Ti", 0.7935, 0.3637, 0.7664], ["O", 0.0363, 0.8549, 0.733], ["O", 0.3593, 0.5229, 0.8477], ["Ti", 0.6058, 0.9606, 0.9303], ["Ti", 0.8311, 0.306, 0.9365], ["O", 0.81, 0.2967, 0.8051], ["O", 0.323, 0.175, 0.6782], ["O", 0.6092, 0.531, 0.8514], ["O", 0.7316, 0.9404, 0.9026], ["O", 0.2316, 0.1672, 0.7322], ["O", 0.0203, 0.0415, 0.9612], ["Ti", 0.7955, 0.6498, 0.8633], ["O", 0.5618, 0.8135, 0.8379], ["O", 0.3333, 0.028, 0.9093], ["O", 0.1944, 0.5417, 0.9026], ["O", 0.7535, 0.0015, 0.736], ["O", 0.3215, 0.6461, 0.9615], ["O", 0.4494, 0.9413, 0.8012], ["O", 0.5056, 0.5159, 0.962], ["O", 0.1372, 0.8551, 0.7967], ["O", 0.0016, 0.3876, 0.8498], ["Ti", 0.6727, 0.5857, 0.7683], ["O", 0.0243, 0.9985, 0.6791], ["Ti", 0.318, 0.8161, 0.7124], ["O", 0.643, 0.8052, 0.6784], ["O", 0.1209, 0.4277, 0.7319], ["Ti", 0.1018, 0.1791, 0.9291], ["O", 0.8009, 0.6658, 0.9624], ["O", 0.1754, 0.8294, 0.9609], ["O", 0.9997, 0.1167, 0.8414], ["O", 0.2225, 0.0053, 0.8456], ["Ti", 0.4649, 0.6401, 0.8136], ["Ti", 0.5054, 0.3403, 0.8151], ["O", 0.8381, 0.1733, 0.6794], ["O", 0.1786, 0.3468, 0.9612], ["O", 0.0857, 0.3475, 0.791], ["Ti", 0.6893, 0.104, 0.7153], ["O", 0.3398, 0.682, 0.6802], ["O", 0.4336, 0.8392, 0.9139], ["O", 0.9592, 0.2235, 0.9138], ["O", 0.7839, 0.5059, 0.7373], ["O", 0.4476, 0.9939, 0.8568], ["O", 0.6462, 0.7504, 0.7847], ["Ti", 0.2599, 0.8368, 0.9233], ["O", 0.49, 0.0039, 0.9627], ["Ti", 0.6863, 0.5027, 0.7025], ["O", 0.3675, 0.2763, 0.8491], ["O", 0.7669, 0.6743, 0.9031], ["O", 0.6374, 0.1394, 0.9166], ["O", 0.8917, 0.5509, 0.8537]]}, "definitions": "The barrier for holes is the channel's valence edge less the insulator's, and that for electrons is the insulator's conduction edge less the channel's. By our own rule, the glass's valence edge passes over one filled level for every 20 anions, which in oxides usually puts it 0.2 to 0.7 eV under the highest, and with nitrogen can put it further. Its conduction edge passes over up to as many empty levels that are spread over fewer than ten atoms.", "notes_on_the_results": {"known_limit": "Against 12 measured cases on GaN and SiC, ten of this method's conduction edges were within about 0.8 eV, as often high as low. MgO's was about 3 eV too low, and that of an oxide of Al and Ti 1.5 eV too high. So a change in the barrier for electrons between insulators was no better than predicting none. "}, "run_times": ["r²SCAN and HSE06 on the channel's crystal (8 atoms): 8 s on 16 vCPUs (Intel Xeon).", "melt, quench and vibrations of the glass with PET-MAD, 6 runs (105 atoms): 1,273 to 3,228 s each on 4 vCPUs (AMD EPYC, Intel Xeon).", "r²SCAN relaxation of the glass in the DFT code, 6 runs (105 atoms): 143 to 1,404 s each on 16 vCPUs (AMD EPYC, Intel Xeon).", "levels of the glass in the DFT code, once with HSE06 and twice with dielectric-dependent PBE0, 6 runs (105 atoms): 282 to 732 s each on 16 vCPUs (AMD EPYC).", "melt and quench of the insulator on the channel with PET-MAD, 10 runs (276 atoms): 699 to 2,722 s each on 16 vCPUs (AMD EPYC, Intel Xeon).", "r²SCAN relaxation of the stack in the DFT code, 10 runs (372 atoms): 175 to 403 s each on 16 vCPUs (AMD EPYC, Intel Xeon)."]}